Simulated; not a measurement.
{"formula": "C12H9Br2IN2Zn", "space_group": "P-1", "property": "refractive index and optical absorption", "method": {"name": "r²SCAN+rVV10 by independent particles, moved to HSE06's gap, without excitons, local fields, phonons or spin–orbit coupling", "program": "dft", "known_error": "In our tests on three crystals of molecules or rare-gas atoms the refractive index was 6 to 9% too high, partly because their relaxed cells are denser than the measured ones."}, "notes": ["Local fields, which are strong in a molecule or a molecular ion, would lower the index most along its bonds, and can halve the birefringence. If p, d or f levels of I form a band edge, spin–orbit coupling mixes them, which can brighten a weak or forbidden transition, though not one that parity forbids, and can shrink the spread between polarisations.", "The onsets rest on HSE06's gap, which is too narrow in such crystals, and leave out excitons, which lower a real edge and so take back much of that error, or reverse it. In our two tests, that gap lay 0.3 and 0.4 eV above the measured edge of absorption.", "Coordinates of k are in the reciprocal axes of the conventional cell."], "caution": "Some of these results are doubtful; see the notes after them.", "structure": {"cell": {"a": 7.586, "b": 8.748, "c": 11.159, "alpha": 88.18, "beta": 71.34, "gamma": 86.34}, "sites": [["N", "2i", 0.0469, 0.0269, 0.2383], ["N", "2i", 0.2498, 0.9429, 0.0027], ["H", "2i", 0.0354, 0.4418, 0.3491], ["H", "2i", 0.1379, 0.0216, 0.5875], ["H", "2i", 0.1564, 0.7549, 0.5068], ["H", "2i", 0.2339, 0.3649, 0.1336], ["H", "2i", 0.2652, 0.6579, 0.9329], ["H", "2i", 0.3554, 0.1612, 0.9744], ["H", "2i", 0.4021, -0.0046, 0.4135], ["H", "2i", 0.4365, 0.1085, 0.7933], ["H", "2i", 0.4264, 0.5536, 0.7217], ["Zn", "2i", 0.1022, 0.815, 0.1576], ["C", "2i", 0.0378, 0.3252, 0.3186], ["C", "2i", 0.0588, 0.9319, 0.6458], ["C", "2i", 0.0681, 0.7836, 0.6019], ["C", "2i", 0.1499, 0.2827, 0.1982], ["C", "2i", 0.1511, 0.1324, 0.161], ["C", "2i", 0.2633, 0.0806, 0.0359], ["C", "2i", 0.3402, 0.7334, 0.8573], ["C", "2i", 0.3443, 0.8892, 0.8802], ["C", "2i", 0.4363, 0.9864, 0.7808], ["C", "2i", 0.4306, 0.6744, 0.7379], ["C", "2i", 0.4736, 0.2286, 0.3589], ["C", "2i", 0.472, 0.0727, 0.3378], ["I", "2i", 0.3331, 0.311, 0.5413], ["Br", "2i", 0.1203, 0.3432, 0.8677], ["Br", "2i", 0.3135, 0.6736, 0.2396]], "relaxed_in": "r²SCAN+rVV10", "starting_structure": "a measured one from the Crystallography Open Database"}, "values": {"refractive_index_at_long_wavelengths": 1.98, "electronic_permittivity": 3.92, "refractive_index_at_589_nm": 2.16, "refractive_index_at_589_nm_by_polarisation": {"at 17° from a": 1.73, "at 31° from b": 2.0, "at 39° from c": 2.65}, "birefringence_at_long_wavelengths": 0.614, "birefringence_at_589_nm": 0.92, "abbe_number": null, "onset_of_direct_absorption_at_1_per_μm_eV": 2.68, "onset_above_band_gap_eV": 0.07, "onset_of_direct_absorption_at_10_per_μm_eV": 2.86, "direct_absorption_at_589_nm_per_μm": 0, "efficiency_of_an_ideal_solar_cell_0.5_μm_thick_by_direct_absorption_percent": 9.0}, "ground_state": {"method": "r²SCAN+rVV10", "program": "dft", "energy_above_hull_meV_per_atom": 246, "magnetic_order": "none"}, "notes_on_the_results": {"notes": ["Every transition is moved up by 0.67 eV, which makes the least direct gap 2.63 eV, as in HSE06. The band gap in HSE06 is 2.61 eV, and without phonons nothing is absorbed between the two.", "The transition across r²SCAN+rVV10's least direct gap, at the zone-boundary point k = (0.5, 0, 0.5), is forbidden or nearly so: its Kane energy 2|p|²/m is under 0.01 eV. The first transition at that point whose mean Kane energy is 1 eV or more lies 0.35 eV higher.", "Some polarisation reaches 1 per μm at 2.66 eV, and at 2.96 eV all of them do, a spread of 0.30 eV. The first polarisation lies at 33° from c and the last at 37° from b, 88° apart.", "Up to 10 eV, the mean ε₂, smoothed by 0.1 eV, has peaks of 6.7 at 3.0 eV, 1.6 at 4.1 eV, 3.2 at 6.2 eV and 3.6 at 8.4 eV.", "The mean index rises by 0.2847 from 656 to 486 nm, for an Abbe number of 4.1, which doesn't count, since the crystal absorbs at or near those wavelengths.", "Sunlight (AM1.5G) offers 5.0 mA/cm² above the band gap of 2.61 eV, of which a film 500 nm thick on a mirror, with no reflection at its front, absorbs 4.2. With only the radiative loss of a perfect absorber with that gap, a film's efficiency would be 9.0%.", "Spin–orbit coupling, which is left out, narrows the least direct gap by 0.07 eV, and may move the onsets by as much.", "The remaining notes are on the crystal's structure and ground state.", "In our tests on crystals of molecules, so narrow a gap in r²SCAN+rVV10 was typically 25 to 40% narrower than HSE06's, which may itself be too narrow."]}, "run_times": {"this_property": ["HSE06 single point with band energies (54 atoms, 18 k-points, bands at 6 k-points): 21 s on 32 vCPUs (AMD EPYC).", "r²SCAN+rVV10 single point with independent-particle optics (54 atoms, 32 k-points, 263 bands, k·p interpolation between the k-points): 1.8 min on 16 vCPUs (Intel Xeon).", "r²SCAN+rVV10 single point with independent-particle optics (54 atoms, 32 k-points, 1 k-point for the optics, 75 empty bands): 43 s on 16 vCPUs (Intel Xeon).", "Together these used 52 vCPU-minutes."]}}